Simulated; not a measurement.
{"formula": "Pt2GaSn", "space_group": "P2_1/m", "property": "relaxed structure and formation energy", "method": {"name": "r²SCAN", "program": "our DFT code", "known_error": "On alloys and other crystals with few anions or none in our tests, it missed measured formation enthalpies by 0.05 eV per atom and volumes by 1.5% on average. Its competing phases and elements may have used one too. Put on one zero, their energies agreed within 0.13 meV per atom in nine of ten, but about one magnetic run in fifty ended in another state."}, "notes": ["A learned potential took the relaxation's first steps, and DFT finished it. No distortion of lower symmetry was looked for, except any that an order of spins or orbitals brings, so the crystal may be unstable against one.", "The values with spin–orbit coupling rest on a further run, with no atom moved. All the others leave it out. In our tests on six compounds, our DFT code and VASP differed by 0.01 eV per atom on average in the coupling's effect on the formation energy.", "The hull is built from a list of measured and predicted phases of these elements, in the same method. Most of those were relaxed by a learned potential and then loosely by DFT, which in a few left the potential's cell as it was.", "In our tests the cohesive energies of 22 transition metals missed by 0.4 eV per atom on average, and a compound carries its elements' errors in proportion.", "The states at the Fermi level are averaged over about 0.1 eV.", "The formation energy is relative to fcc Pt, α-Ga and grey Sn.", "Our list of phases has no other structure of this formula, so none was compared.", "r²SCAN puts grey tin, the reference for Sn, about 0.1 eV per atom too far below white tin, the metal (against the real difference in Mehl et al., arXiv:2010.07168). So a metal's formation energy can be about 0.1 eV too high for each Sn atom, as our fit to measured intermetallics also finds, with a wide scatter. That changes its energy above the hull only where elemental Sn is a competing phase."], "structure": {"cell": {"a": 4.042, "b": 5.49, "c": 6.61, "beta": 96.42}, "sites": [["Pt", "4f", 0.2052, 0.0014, 0.2214], ["Ga", "2e", 0.6793, 0.25, 0.0928], ["Sn", "2e", 0.2605, 0.25, 0.5855]], "relaxed_in": "r²SCAN", "before_relaxation": {"source": "a calculated one from the Alexandria database", "space_group": "P2_1/m", "cell": {"a": 4.108, "b": 5.53, "c": 6.628, "beta": 96.14}, "sites": [["Pt", "4f", 0.2019, 0.0014, 0.2206], ["Ga", "2e", 0.6785, 0.25, 0.0959], ["Sn", "2e", 0.2653, 0.25, 0.5874]]}}, "values": {"formation_energy_eV_per_atom": -0.648, "energy_above_hull_meV_per_atom": 9, "cohesive_energy_eV_per_atom": 5.01, "band_gap_eV": 0.0, "states_at_fermi_level_per_eV_per_atom": 0.31, "unenhanced_sommerfeld_coefficient_mJ_per_K2_per_mol_of_atoms": 0.72, "density_g_per_cm3": 13.18, "volume_Å3_per_atom": 18.22, "magnetic_order": "none", "formation_energy_with_spin_orbit_eV_per_atom": -0.615, "band_gap_with_spin_orbit_eV": 0.0, "states_at_fermi_level_with_spin_orbit_per_eV_per_atom": 0.31, "dimensions_of_bonding": 3, "is_polar": false, "nearest_neighbours_Å": {"Pt–Ga": 2.57, "Pt–Sn": 2.75}, "neighbours": {"Pt": "3 Ga (1 at 2.57, 1 at 2.58 and 1 at 2.59 Å), 3 Pt (1 at 2.73, 1 at 2.76 and 1 at 3.20 Å) and 3 Sn (2 at 2.75 and 1 at 2.76 Å)", "Ga": "6 Pt (2 at 2.57, 2 at 2.58 and 2 at 2.59 Å)", "Sn": "6 Pt (4 at 2.75 and 2 at 2.76 Å)"}, "shortest_distances_of_other_pairs_Å": {"Ga–Ga": 3.28, "Ga–Sn": 3.46, "Sn–Sn": 3.57}, "lowest_mixture_of_other_formulas": [{"formula": "PtGa", "space_group": "P6_3/mmc", "share_of_atoms": 0.5, "formation_energy_eV_per_atom": -0.708, "structure_is_from": "Alexandria"}, {"formula": "PtSn", "space_group": "P6_3/mmc", "share_of_atoms": 0.5, "formation_energy_eV_per_atom": -0.607, "structure_is_from": "the Materials Project"}], "energy_above_that_mixture_meV_per_atom": 9}, "notes_on_the_results": {"notes": ["The relaxed crystal is itself among the listed phases, one from Alexandria.", "No lower state came from starting with parallel spins."]}, "run_times": {"relaxation_and_ground_state": ["The learned potential PET-MAD, first guess at the structure, which DFT may not use (8 atoms): 16 s on 4 vCPUs (AMD EPYC).", "Our DFT code, r²SCAN single point, 4 runs (8 atoms): from 11 s (72 k-points, spin-polarised) to 23 s (224 k-points, spin-polarised, light settings) on 4 vCPUs (AMD EPYC), summing to 69 s.", "Our DFT code, r²SCAN single point (8 atoms, 624 k-points): 14 s on 16 vCPUs (AMD EPYC).", "Our DFT code, r²SCAN relaxation, 2 runs (8 atoms, 6 steps): 14 s (270 k-points) and 23 s (624 k-points) on 16 vCPUs (AMD EPYC).", "Our DFT code, r²SCAN single point with band energies (8 atoms, 300 k-points, bands at 423 k-points): 14 s on 16 vCPUs (AMD EPYC).", "Our DFT code, r²SCAN single point with density of states (8 atoms, 126 k-points, 1,008-point k-mesh for the density of states): 9 s on 16 vCPUs (AMD EPYC).", "Our DFT code, r²SCAN+SOC single point with density of states (8 atoms, 126 k-points, 1,008-point k-mesh for the density of states): 38 s on 16 vCPUs (AMD EPYC).", "Together these used 36 vCPU-minutes."]}}